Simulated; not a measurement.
{"molecule": "YCl2(NHtBu)", "what": "How (tert-butylamido)dichloroyttrium ionises, takes up an electron and breaks into ions, in the gas", "formula": "C4H10Cl2NY", "ligands": {"NHtBu": "tert-butylamido"}, "about": "Each species is calculated as one molecule in vacuum, in its lowest form found. Molecules are chosen to fill series, and some have never been made.", "series": ["The ions of MCl2(NHtBu), in the gas", "The ions of YCl2X, in the gas", "Ions by the loss of Cl from MCl2(NHtBu), in the gas", "Ions by the loss of Cl from YCl2X, in the gas", "Ions by the loss of NHtBu from MCl2(NHtBu), in the gas", "Ions by the loss of X from YCl2X, in the gas"], "method": {"program": "PySCF 2.15.1, with density fitting. Our own code converges most of its orbitals, by direct minimisation, moves the atoms, and does some of its sums in a faster order.", "structures": "Relaxed in ωB97X-D3(BJ) and def2-TZVP (def2-SVP on C and H past 12 atoms), with core potentials beyond Kr, and with diffuse s and p functions for an anion. Differences of its forces gave the harmonic vibrations. Hirshfeld's charges and spins rest on spherical, spin-restricted Hartree–Fock atoms in their ground configurations, with fractional fillings.", "search": "A neutral's shapes, conformers and spins were searched with the learned potential OrbMol-v2, and then with DFT. Each ion was relaxed in its likely spins, first in def2-SVP, from the neutral's structure, from forms that the potential proposed and, with up to 8 atoms, from stretched and bent ones. It's the lowest form that any start reached, even if its bonds changed. Other isomers weren't searched for, and may lie lower.", "energies": "Differences of single points on those structures, with all electrons and scalar relativity (X2C), in x2c-TZVPPall with diffuse s, p and d functions (on H, x2c-TZVPall with a diffuse s). Each electronic state is the lowest found in ωB97X-D3(BJ), and the other methods start from it. Open shells are unrestricted, and so is a singlet where that was found to lower it. The main method is ωB97M-V, whose VV10 term is added after convergence, and B2GP-PLYP is a double hybrid. Each species has the spin that is lowest in ωB97M-V, unless all three other functionals put another lower. PBE0, and r²SCAN more so, tend to spread a hole or an extra electron too widely, which makes such ions too stable. An anion counts only if it holds its electron, in ωB97M-V and at its own structure, since the energy of one that doesn't depends on the basis.", "CCSD(T)": "On BHandHLYP's determinant of the same state, in x2c-QZVPPall with diffuse s to f functions (on H, x2c-TZVPPall with diffuse s and p). The empty orbitals are cut to the natural ones with fillings over about 10⁻⁴, and MP2 adds the rest. The valence is correlated, with the outer core of groups 1 to 12 and the filled d shell of groups 13 and 14. It isn't extrapolated to a complete basis.", "shared_terms": "Every method's value includes the same spin–orbit shift, from two-component X2C with Boettger's screening, in a split-valence basis, with 30% exact and 70% non-collinear Slater exchange, whose spin part is scaled where a transition metal's spin would otherwise change. In tests that scaling itself lowered a state by up to 0.14 eV (2% of an ionisation energy), and which states had it isn't recorded. The shift can also miss much of a degenerate level's lowering, which matters most in small radicals of heavy metals. Adiabatic values and thresholds are for 0 K, with the same unscaled zero-point energies. Vertical ones have none. An affinity is positive where the anion lies below the neutral.", "neutrals_whose_search_was_refined_in_PBE0-D3(BJ)_in_dft": ["YCl2(NHtBu)", "YCl2", "NHtBu"]}, "checks_against_measurements": ["On 24 measured vertical ionisation energies of transition metals' compounds (d⁰ and d¹⁰ halides and oxides, metallocenes and two carbonyls), ωB97M-V is off by a mean of 0.22 eV (2.3%), which passes the limit of 5% that was set beforehand, as do its trends. It had no case like this one, so this counts as unchecked.", "On 23 measured adiabatic ionisation energies of transition metals' compounds (small oxides, carbonyls, Cp compounds and three monofluorides), ωB97M-V is off by a mean of 0.22 eV (2.9%), which passes the limit of 5% that was set beforehand, as do its trends. It had no case like this one, so this counts as unchecked.", "On 36 measured adiabatic electron affinities of transition metals' compounds (mostly oxides and carbonyls, with only two halides), ωB97M-V is off by a mean of 0.20 eV (9.8%), which passes the limit of 12% that was set beforehand, as do its trends. It had no case like this one, so this counts as unchecked.", "On 14 measured vertical detachment energies (two thirds of them of metal halides' closed-shell anions), ωB97M-V is off by a mean of 0.13 eV (2.7%), but that is too few to judge. It gave no value for 1 more. Its mean signed error is -2.0%, and its largest is 0.22 eV. Its differences between related molecules are 17% off, and 5 of the 5 that are clearly not zero have the right sign. The other methods' mean errors are PBE0-D3(BJ) 11.1% on 14, r²SCAN-D4 15.0% on 14, B2GP-PLYP-D3(BJ) 5.4% on 14, CCSD(T) 1.2% on 14.", "On 16 measured thresholds of dissociative ionisation (of halomethanes, three hydrides and three carbonyls), ωB97M-V is off by a mean of 0.25 eV (2.1%), which passes the limit of 3% that was set beforehand, as do its trends. It had no case like this one, so this counts as unchecked.", "Vertical affinities and the other thresholds have no check of their own."], "check_of_the_search": "120 of these molecules, of up to 25 atoms, were drawn at random and calculated again from other starts, with twice the search. Of 63 main-group ones, 59 kept their ionisation energies and adiabatic affinity within 0.05 eV (about 0.5% of an ionisation energy), and in 1 a value changed by over 0.2 eV or only one search found the ion. Of 57 with a transition metal, 54 kept their ionisation energies and adiabatic affinity within 0.05 eV (about 0.5% of an ionisation energy), and in none a value changed by over 0.2 eV or only one search found the ion.", "check_in_a_second_code": "Psi4 1.11 repeated ωB97M-V's single points for 56 small molecules drawn at random, from its own first guess and with no search for the electronic state. Of 99 adiabatic ionisation energies and affinities, 88 agree within 0.02 eV (about 0.2% of an ionisation energy, or 1% of an affinity), and 9 differ by over 0.1 eV. In 8 of those Psi4's total energies are the higher, as they would be if it stopped in a higher state. The median difference is 0.3 meV. ", "ionisation": {"vertical_ionisation_energy": {"eV": {"ωB97M-V": 8.8, "PBE0-D3(BJ)": 8.64, "r²SCAN-D4": 8.57, "B2GP-PLYP-D3(BJ)": 8.82, "CCSD(T)": 8.91}, "agreement": "They agree on its sign, and span 0.34 eV (4% of ωB97M-V's).", "of_which_eV": {"spin–orbit": 0.0}}, "adiabatic_ionisation_energy": {"the_ion_is": "rearranged", "eV": {"ωB97M-V": 8.02, "PBE0-D3(BJ)": 7.88, "r²SCAN-D4": 7.82, "B2GP-PLYP-D3(BJ)": 8.02, "CCSD(T)": 8.11}, "agreement": "They agree on its sign, and span 0.29 eV (4% of ωB97M-V's).", "of_which_eV": {"zero-point": -0.01, "spin–orbit": 0.0}}, "the_ion's_relaxation_from_the_neutral's_structure_in_ωB97M-V_eV": -0.77, "the_orbital_that_is_emptied_in_ωB97M-V": {"percent_on": {"N 2p": 74, "C 2p": 10, "Y 4d": 9, "beyond the free atoms' filled and partly filled shells": 4}, "rms_radius_Å": 1.5, "without_that_electron_it_is_a": "doublet"}, "notes": ["YCl2(NHtBu)⁺ has 1 new Y–C contact at a bonding distance (2.74 Å) and 2 new Y–H contacts at a bonding distance (2.51 Å).", "A spectrum is unlikely to show the adiabatic value, since that form is so unlike the neutral, and a barrier may lie between them."]}, "attachment": {"vertical_electron_affinity": {"eV": {"ωB97M-V": 0.77, "PBE0-D3(BJ)": 0.92, "r²SCAN-D4": 0.98, "B2GP-PLYP-D3(BJ)": 0.86, "CCSD(T)": 0.89}, "agreement": "They agree on its sign, and span 0.21 eV (27% of ωB97M-V's).", "of_which_eV": {"spin–orbit": 0.0}}, "adiabatic_electron_affinity": {"eV": {"ωB97M-V": 0.92, "PBE0-D3(BJ)": 1.03, "r²SCAN-D4": 1.07, "B2GP-PLYP-D3(BJ)": 1.0, "CCSD(T)": 1.07}, "agreement": "They agree on its sign, and span 0.15 eV (16% of ωB97M-V's).", "of_which_eV": {"zero-point": 0.03, "spin–orbit": 0.0}}, "anion's_vertical_detachment_energy": {"eV": {"ωB97M-V": 1.26, "PBE0-D3(BJ)": 1.39, "r²SCAN-D4": 1.39, "B2GP-PLYP-D3(BJ)": 1.36, "CCSD(T)": 1.42}, "agreement": "They agree on its sign, and span 0.16 eV (13% of ωB97M-V's).", "of_which_eV": {"spin–orbit": 0.0}}, "the_ion's_relaxation_from_the_neutral's_structure_in_ωB97M-V_eV": -0.12, "the_extra_electron's_orbital_in_the_relaxed_anion_in_ωB97M-V": {"percent_on": {"Y 5s": 45, "Y 4d": 28, "beyond the free atoms' filled and partly filled shells": 22}, "rms_radius_Å": 2.3, "without_that_electron_it_is_a": "singlet"}}, "breaking": {"a_threshold_is": "The least energy that an electron has to bring, for two parts at rest in their lowest forms. An ion can appear later than that, since no barrier or rate of breaking is calculated, and attachment happens only at the molecule's resonances, which aren't calculated either. A negative threshold means that the step gives out energy. To break a bond into neutrals or an ion pair, an electron usually has to excite the molecule first, which can take several eV more than the energy given. Only the breaks that are listed were calculated, and another, such as one within a ligand or the loss of H2 or HX, may need less.", "breaks": [{"parts": [{"species": "YCl(NHtBu)", "name": "(tert-butylamido)chloroyttrium", "spins": {"YCl(NHtBu)": "doublet", "YCl(NHtBu)⁺": "singlet", "YCl(NHtBu)⁻": "singlet"}, "in_ωB97M-V_eV": {"adiabatic ionisation energy, to YCl(NHtBu)⁺ (rearranged)": 5.48, "adiabatic electron affinity": 1.13}, "notes": ["YCl(NHtBu)⁺ has 1 new Y–C contact at a bonding distance (2.70 Å).", "In the search's def2-SVP, the lowest form with the neutral's bonds is a singlet 0.3 eV higher, which may not be a minimum."]}, {"species": "Cl", "name": "chlorine atom", "spins": {"Cl": "doublet", "Cl⁺": "triplet", "Cl⁻": "singlet"}, "in_ωB97M-V_eV": {"adiabatic ionisation energy": 12.99, "adiabatic electron affinity": 3.59}}], "thresholds": [{"bond dissociation energy at 0 K": "YCl2(NHtBu) → YCl(NHtBu) + Cl", "eV": {"ωB97M-V": 5.46, "PBE0-D3(BJ)": 5.32, "r²SCAN-D4": 5.4, "B2GP-PLYP-D3(BJ)": 5.35, "CCSD(T)": 5.38}, "agreement": "They agree on its sign, and span 0.14 eV (3% of ωB97M-V's).", "of_which_eV": {"zero-point": -0.03, "spin–orbit": -0.04}}, {"dissociative ionisation": "e⁻ + YCl2(NHtBu) → YCl(NHtBu)⁺ (rearranged) + Cl + 2 e⁻", "eV": {"ωB97M-V": 10.94, "PBE0-D3(BJ)": 10.85, "r²SCAN-D4": 10.88, "B2GP-PLYP-D3(BJ)": 10.92, "CCSD(T)": 10.96}, "agreement": "They agree on its sign, and span 0.11 eV (1% of ωB97M-V's).", "of_which_eV": {"zero-point": -0.02, "spin–orbit": -0.04}, "dissociation_energy_of_YCl2(NHtBu)⁺_into_these_in_ωB97M-V_eV": 2.92}, {"dissociative ionisation": "e⁻ + YCl2(NHtBu) → YCl(NHtBu) + Cl⁺ + 2 e⁻", "eV": {"ωB97M-V": 18.44, "PBE0-D3(BJ)": 18.29, "r²SCAN-D4": 18.42, "B2GP-PLYP-D3(BJ)": 18.24, "CCSD(T)": 18.28}, "agreement": "They agree on its sign, and span 0.20 eV (1% of ωB97M-V's).", "of_which_eV": {"zero-point": -0.03, "spin–orbit": -0.01}, "dissociation_energy_of_YCl2(NHtBu)⁺_into_these_in_ωB97M-V_eV": 10.43}, {"dissociative attachment": "e⁻ + YCl2(NHtBu) → YCl(NHtBu)⁻ + Cl", "eV": {"ωB97M-V": 4.33, "PBE0-D3(BJ)": 4.32, "r²SCAN-D4": 4.48, "B2GP-PLYP-D3(BJ)": 4.26, "CCSD(T)": 4.09}, "agreement": "They agree on its sign, and span 0.39 eV (9% of ωB97M-V's).", "of_which_eV": {"zero-point": -0.06, "spin–orbit": -0.04}, "dissociation_energy_of_YCl2(NHtBu)⁻_into_these_in_ωB97M-V_eV": 5.25}, {"dissociative attachment": "e⁻ + YCl2(NHtBu) → YCl(NHtBu) + Cl⁻", "eV": {"ωB97M-V": 1.87, "PBE0-D3(BJ)": 1.8, "r²SCAN-D4": 1.83, "B2GP-PLYP-D3(BJ)": 1.84, "CCSD(T)": 1.86}, "agreement": "They agree on its sign, and span 0.07 eV (4% of ωB97M-V's).", "of_which_eV": {"zero-point": -0.03, "spin–orbit": 0.0}, "dissociation_energy_of_YCl2(NHtBu)⁻_into_these_in_ωB97M-V_eV": 2.79}, {"ion pair": "e⁻ + YCl2(NHtBu) → YCl(NHtBu)⁺ (rearranged) + Cl⁻ + e⁻", "eV": {"ωB97M-V": 7.36, "PBE0-D3(BJ)": 7.33, "r²SCAN-D4": 7.31, "B2GP-PLYP-D3(BJ)": 7.41, "CCSD(T)": 7.43}, "agreement": "They agree on its sign, and span 0.12 eV (2% of ωB97M-V's).", "of_which_eV": {"zero-point": -0.02, "spin–orbit": 0.0}}]}, {"parts": [{"species": "YCl2", "name": "yttrium dichloride", "spins": {"YCl2": "doublet", "YCl2⁺": "singlet", "YCl2⁻": "singlet"}, "in_ωB97M-V_eV": {"adiabatic ionisation energy": 6.56, "adiabatic electron affinity": 1.59}}, {"species": "NHtBu", "name": "tert-butylaminyl radical", "spins": {"NHtBu": "doublet", "NHtBu⁺": "singlet", "NHtBu⁻": "singlet"}, "in_ωB97M-V_eV": {"adiabatic ionisation energy, to NHtBu⁺ (rearranged)": 4.91, "adiabatic electron affinity": 0.74}, "notes": ["NHtBu⁺ has 1 stretched or broken C–C bond (2.46 Å) and 1 new C–N contact at a bonding distance (1.47 Å).", "In the search's def2-SVP, the lowest form with the neutral's bonds is a triplet 4.4 eV higher, which may not be a minimum."]}], "thresholds": [{"bond dissociation energy at 0 K": "YCl2(NHtBu) → YCl2 + NHtBu", "eV": {"ωB97M-V": 4.15, "PBE0-D3(BJ)": 3.99, "r²SCAN-D4": 3.94, "B2GP-PLYP-D3(BJ)": 4.11, "CCSD(T)": 4.19}, "agreement": "They agree on its sign, and span 0.25 eV (6% of ωB97M-V's).", "of_which_eV": {"zero-point": -0.09, "spin–orbit": 0.0}}, {"dissociative ionisation": "e⁻ + YCl2(NHtBu) → YCl2⁺ + NHtBu + 2 e⁻", "eV": {"ωB97M-V": 10.71, "PBE0-D3(BJ)": 10.56, "r²SCAN-D4": 10.46, "B2GP-PLYP-D3(BJ)": 10.74, "CCSD(T)": 10.83}, "agreement": "They agree on its sign, and span 0.37 eV (3% of ωB97M-V's).", "of_which_eV": {"zero-point": -0.08, "spin–orbit": 0.0}, "dissociation_energy_of_YCl2(NHtBu)⁺_into_these_in_ωB97M-V_eV": 2.69}, {"dissociative ionisation": "e⁻ + YCl2(NHtBu) → YCl2 + NHtBu⁺ (rearranged) + 2 e⁻", "eV": {"ωB97M-V": 9.06, "PBE0-D3(BJ)": 8.93, "r²SCAN-D4": 8.98, "B2GP-PLYP-D3(BJ)": 9.02, "CCSD(T)": 9.23}, "agreement": "They agree on its sign, and span 0.30 eV (3% of ωB97M-V's).", "of_which_eV": {"zero-point": 0.02, "spin–orbit": 0.0}, "dissociation_energy_of_YCl2(NHtBu)⁺_into_these_in_ωB97M-V_eV": 1.04}, {"dissociative attachment": "e⁻ + YCl2(NHtBu) → YCl2⁻ + NHtBu", "eV": {"ωB97M-V": 2.56, "PBE0-D3(BJ)": 2.63, "r²SCAN-D4": 2.75, "B2GP-PLYP-D3(BJ)": 2.58, "CCSD(T)": 2.55}, "agreement": "They agree on its sign, and span 0.20 eV (8% of ωB97M-V's).", "of_which_eV": {"zero-point": -0.1, "spin–orbit": 0.0}, "dissociation_energy_of_YCl2(NHtBu)⁻_into_these_in_ωB97M-V_eV": 3.48}, {"dissociative attachment": "e⁻ + YCl2(NHtBu) → YCl2 + NHtBu⁻", "eV": {"ωB97M-V": 3.41, "PBE0-D3(BJ)": 3.38, "r²SCAN-D4": 3.31, "B2GP-PLYP-D3(BJ)": 3.38, "CCSD(T)": 3.38}, "agreement": "They agree on its sign, and span 0.10 eV (3% of ωB97M-V's).", "of_which_eV": {"zero-point": -0.14, "spin–orbit": 0.0}, "dissociation_energy_of_YCl2(NHtBu)⁻_into_these_in_ωB97M-V_eV": 4.33}, {"ion pair": "e⁻ + YCl2(NHtBu) → YCl2⁻ + NHtBu⁺ (rearranged) + e⁻", "eV": {"ωB97M-V": 7.47, "PBE0-D3(BJ)": 7.57, "r²SCAN-D4": 7.79, "B2GP-PLYP-D3(BJ)": 7.5, "CCSD(T)": 7.59}, "agreement": "They agree on its sign, and span 0.32 eV (4% of ωB97M-V's).", "of_which_eV": {"zero-point": 0.01, "spin–orbit": 0.0}}]}], "notes": ["In ωB97M-V the lowest dissociative ionisation here is e⁻ + YCl2(NHtBu) → YCl2 + NHtBu⁺ (rearranged) + 2 e⁻, at 9.06 eV. It's the lowest in the other methods too.", "Of the thresholds given, the lowest whose ion keeps its own bonds is e⁻ + YCl2(NHtBu) → YCl2⁺ + NHtBu + 2 e⁻, at 10.71 eV.", "In ωB97M-V the lowest dissociative attachment here is e⁻ + YCl2(NHtBu) → YCl(NHtBu) + Cl⁻, at 1.87 eV. It's the lowest in the other methods too."]}, "structures": [{"species": "YCl2(NHtBu)", "spin": "singlet", "in_ωB97X-D3(BJ)": {"parts": [{"part": "Y", "count": 1, "Hirshfeld_charge_e": 0.82}, {"part": "Cl", "count": 1, "distances_Å": {"Y–Cl": 2.459}, "Hirshfeld_charge_e": -0.32}, {"part": "Cl", "count": 1, "distances_Å": {"Y–Cl": 2.474}, "Hirshfeld_charge_e": -0.33}, {"part": "NHtBu", "count": 1, "distances_Å": {"Y–N": 2.106}, "Hirshfeld_charge_e": -0.17}], "angles_degrees": {"Cl–Y–Cl": [123], "Cl–Y–N": [112, 125]}, "zero_point_energy_eV": 3.81, "atoms_Å": "Y 0.000 0.000 0.000; Cl 0.751 0.792 2.203; Cl 1.547 -0.592 -1.837; C -2.131 -0.981 -2.369; C -3.003 -0.554 -1.183; C -3.930 0.594 -1.609; C -3.842 -1.747 -0.701; N -2.100 -0.108 -0.115; H -1.454 -1.806 -2.089; H -2.743 -1.333 -3.214; H -1.517 -0.140 -2.736; H -4.614 0.281 -2.414; H -4.542 0.932 -0.756; H -3.341 1.453 -1.966; H -4.524 -2.104 -1.490; H -3.188 -2.581 -0.401; H -4.452 -1.462 0.172; H -2.644 0.179 0.696"}}, {"species": "YCl2(NHtBu)⁺", "spin": "doublet", "⟨S²⟩_in_ωB97M-V": 0.75, "starts_relaxed": {"by the learned potential": 26, "by DFT": 3}, "in_ωB97X-D3(BJ)": {"parts": [{"part": "Y", "count": 1, "Hirshfeld_charge_e": 0.9, "Hirshfeld_spin": 0.03}, {"part": "Cl", "count": 2, "distances_Å": {"Y–Cl": 2.397}, "Hirshfeld_charge_e": -0.23, "Hirshfeld_spin": 0.01}, {"part": "NHtBu", "count": 1, "distances_Å": {"Y–N": 2.371}, "Hirshfeld_charge_e": 0.57, "Hirshfeld_spin": 0.95}], "angles_degrees": {"Cl–Y–Cl": [128], "Cl–Y–N": [116]}, "zero_point_energy_eV": 3.796, "atoms_Å": "Y 0.000 0.000 0.000; Cl 0.971 2.169 -0.319; Cl 0.821 -2.104 -0.804; C -2.246 0.256 -1.547; C -3.108 0.136 -0.278; C -3.942 1.415 -0.054; C -4.019 -1.109 -0.345; N -2.213 -0.022 0.853; H -1.664 -0.669 -1.751; H -2.869 0.378 -2.443; H -1.608 1.167 -1.539; H -4.619 1.552 -0.911; H -4.554 1.331 0.856; H -3.300 2.305 0.028; H -4.698 -1.004 -1.205; H -3.432 -2.031 -0.474; H -4.630 -1.197 0.565; H -2.731 -0.105 1.730"}}, {"species": "YCl2(NHtBu)⁻", "spin": "doublet", "⟨S²⟩_in_ωB97M-V": 0.75, "starts_relaxed": {"by the learned potential": 26, "by DFT": 3}, "in_ωB97X-D3(BJ)": {"parts": [{"part": "Y", "count": 1, "Hirshfeld_charge_e": 0.17, "Hirshfeld_spin": 0.93}, {"part": "Cl", "count": 2, "distances_Å": {"Y–Cl": 2.531}, "Hirshfeld_charge_e": -0.4, "Hirshfeld_spin": 0.02}, {"part": "NHtBu", "count": 1, "distances_Å": {"Y–N": 2.154}, "Hirshfeld_charge_e": -0.37, "Hirshfeld_spin": 0.04}], "angles_degrees": {"Cl–Y–Cl": [111], "Cl–Y–N": [110]}, "zero_point_energy_eV": 3.78, "atoms_Å": "Y 0.000 0.000 0.000; Cl 2.107 1.011 -0.973; Cl 0.397 -0.874 2.343; C 1.309 -2.889 -1.044; C -0.105 -2.857 -1.642; C -0.009 -2.975 -3.175; C -0.914 -4.046 -1.089; N -0.719 -1.593 -1.259; H 1.834 -3.826 -1.296; H 1.265 -2.811 0.056; H 1.909 -2.047 -1.428; H 0.575 -2.133 -3.578; H 0.468 -3.921 -3.487; H -1.016 -2.936 -3.626; H -0.458 -5.016 -1.356; H -0.979 -3.973 0.008; H -1.942 -4.029 -1.491; H -1.653 -1.519 -1.655"}}], "run_times": ["ωB97X-D3(BJ) relaxations of a neutral species, with its vibrations, and its single points in four functionals and with spin–orbit coupling, and its ions at that structure, its Hartree–Fock orbitals and its dipole in small fields, in PySCF, 2 runs (17 to 18 atoms): 1,335 to 1,506 s each on 8 vCPUs (AMD EPYC).", "CCSD(T) in a quadruple-zeta basis, in PySCF, 10 runs (17 to 18 atoms): 1,127 to 13,808 s each on 32 vCPUs (AMD EPYC, Intel Xeon).", "CCSD(T) in a quadruple-zeta basis, in PySCF, with no result as it ran out of memory, 2 runs: 5,493 to 8,828 s each on 32 vCPUs (AMD EPYC).", "CCSD(T) in a quadruple-zeta basis, in PySCF, 2 runs (18 atoms): 17,101 to 17,534 s each on 60 vCPUs (AMD EPYC, Intel Xeon).", "search over the ions' shapes, conformers and spins, with the learned potential OrbMol-v2, 4 runs (3 to 18 atoms): 22 to 97 s each on 4 vCPUs (AMD EPYC, Intel Xeon).", "ωB97X-D3(BJ) relaxations of a cation, with its vibrations, and its single points in four functionals and with spin–orbit coupling, in PySCF, 2 runs (17 to 18 atoms): 538 to 2,495 s each on 8 vCPUs (AMD EPYC).", "ωB97X-D3(BJ) relaxations of an anion, with its vibrations, and its single points in four functionals and with spin–orbit coupling, in PySCF, 2 runs (17 to 18 atoms): 1,592 to 1,924 s each on 8 vCPUs (AMD EPYC, Intel Xeon).", "search over shapes, conformers and spins, with the learned potential OrbMol-v2 (17 atoms): 41 s on 4 vCPUs (AMD EPYC).", "ωB97X-D3(BJ) relaxations of a neutral species, with its vibrations, and its single points in four functionals and with spin–orbit coupling, and its ions at that structure, its Hartree–Fock orbitals and its dipole in small fields, in PySCF, 3 runs (1 to 15 atoms): 20 to 925 s each on 4 vCPUs (AMD EPYC).", "CCSD(T) in a quadruple-zeta basis, in PySCF, 3 runs (1 atoms): 6 to 10 s each on 4 vCPUs (AMD EPYC).", "ωB97X-D3(BJ) relaxations of a cation, with its vibrations, and its single points in four functionals and with spin–orbit coupling, in PySCF, 3 runs (1 to 15 atoms): 14 to 662 s each on 4 vCPUs (AMD EPYC).", "ωB97X-D3(BJ) relaxations of an anion, with its vibrations, and its single points in four functionals and with spin–orbit coupling, in PySCF, 3 runs (1 to 15 atoms): 13 to 408 s each on 4 vCPUs (AMD EPYC).", "CCSD(T) in a quadruple-zeta basis, in PySCF, 9 runs (3 to 15 atoms): 49 to 1,075 s each on 8 vCPUs (AMD EPYC)."]}